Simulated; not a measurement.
{"formula": "SrCa2P2", "space_group": "P-3m1", "property": "point defect", "of": {"defect": "interstitial H"}, "method": {"name": "r²SCAN+rVV10 supercell at one k-point, searched from several starting structures in PBEsol, corrected for its size, and set against HSE06's band edges", "program": "VASP 6.6.1, with our DFT code for the band edges and the permittivity, and pydefect 0.10.1 for the correction", "known_error": "Hydrogen's levels were 0.07 eV from measured ones on average in eight semiconductors; formation energies were 0.5 eV off for Schottky and Frenkel pairs, nearly all in halides, and a like calculation of neutral oxygen vacancies was 0.8 eV off."}, "notes": ["Charges from +1 to −1 were calculated, in a supercell of 50 atoms whose images lie 11.0 Å apart. There, at one mean-value k-point, away from Γ, VASP relaxed eleven defect structures with PBEsol, and then, with r²SCAN+rVV10, the best at each charge that the defect held. A relaxation stops, often at its first step in the second functional, once it is predicted to gain under 4 meV more in the first or 8 meV in the second, and that gain is counted. One that runs out of steps may have up to 50 meV left. The size correction (after Kumagai and Oba) uses a static permittivity of 12.0 to 14.9 by axis.", "Only its likeliest places were calculated, so a lower one may have been missed. Only the nearest neighbours are listed, so longer bonds may be left out.", "The remaining notes are on the crystal's structure and ground state.", "The gap in r²SCAN+rVV10 is typically 20 to 30% too narrow, by our tests."], "caution": "Some of these results are doubtful; see the notes after them.", "values": {"host_band_gap_eV": 2.32, "stable_charges": [1, -1], "further_charges_may_be_stable": true, "transition_levels": [{"charges": "+1/-1", "above_valence_band_eV": 1.22, "below_conduction_band_eV": 1.1}], "formation_energy_with_fermi_level_at_valence_band_top_eV": {"+1": -0.05, "-1": 2.38}, "formation_energy_with_fermi_level_in_mid_gap_eV": 1.11, "growth_for_these_energies": {"favours_the_defect": "most", "chemical_potentials_from_elements_at_0_K_eV": {"H": -0.71}, "in_equilibrium_with": ["H₂ gas at 1000 K and 1 bar"]}}, "structure": {"cell": {"a": 4.689, "c": 7.435}, "sites": [["Sr", "1a", 0, 0, 0], ["Ca", "2d", "1/3", "2/3", 0.3532], ["P", "2d", "1/3", "2/3", 0.7555]], "relaxed_in": "r²SCAN+rVV10", "starting_structure": "a calculated one from the Alexandria database"}, "ground_state": {"method": "r²SCAN+rVV10", "program": "our DFT code", "energy_above_hull_meV_per_atom": 0, "magnetic_order": "none"}, "notes_on_the_results": {"notes": ["Aligned by the mean electrostatic potential, HSE06's valence-band top lies 0.24 eV below r²SCAN+rVV10's, and its conduction-band bottom 0.15 eV above r²SCAN+rVV10's, whose gap is 1.93 eV with the supercell's settings. Unless it is said below, a deep level stays put while those edges move, so its depth changes by that edge's shift.", "The level (+1/−1) is where those two charges cross, but the charge 0 may be stable between them, since the search for a trapped electron found only one that has at most a quarter of its orbital on any one atom, and whose depth this method can't give. Such a carrier can still be a small polaron that one atom shares with its neighbours. By r²SCAN or r²SCAN+rVV10, with the self-interaction taken out, most that we examined had over two thirds of their orbital on seven atoms. The charge of −1 may not be stable at all, since the state at a charge of 0 may lie lower.", "At a charge of +1, it has 1 P at 1.45 Å. At a charge of −1, it has 6 Ca at 2.72 to 2.80 Å.", "These further numbers aren't settled. A state at a charge of 0 isn't counted, since a carrier might trap itself more deeply. If it is counted, then by r²SCAN+rVV10's own states, at +1, 0 and −1, the metastable (+1/0) lies 0.57 eV below the conduction-band bottom. At a charge of 0 the search for a trapped electron found one that is bound by 0.71 eV, but only 18% of it lies on its leading atom. The distortion that traps the electron costs 0.53 eV, so that its light would peak at 1.09 eV.", "H₂ is taken as no richer than at 1000 K and 1 bar, and all else is at 0 K. With the Fermi level less than 0.05 eV above the valence-band top its energy is below zero, so it would form until it had pushed the Fermi level back."]}, "run_times": {"this_property": ["Our DFT code, r²SCAN single point, 2 runs (5 atoms): 5 s (75 k-points) and 7 s (320 k-points) on 4 vCPUs (AMD EPYC).", "Our DFT code, r²SCAN single point with band energies, 2 runs (5 atoms, 75 k-points): 5 s (bands at 21 k-points) and 9 s (bands at 68 k-points) on 4 vCPUs (AMD EPYC).", "Our DFT code, HSE06 single point with band energies (5 atoms, 75 k-points, bands at 4 k-points): 29 s on 16 vCPUs (AMD EPYC).", "Our DFT code, r²SCAN single point with band energies (5 atoms, 144 k-points, bands at 4 k-points): 7 s on 4 vCPUs (AMD EPYC).", "Our DFT code, r²SCAN DFPT Γ-point phonons, permittivity and Born charges with their ground state (5 atoms, 144 k-points, further k-points of its own for the field's response): 12 s on 16 vCPUs (AMD EPYC).", "pydefect, finite-size charge corrections, 19 runs: 2 to 4 s each on 4 vCPUs (AMD EPYC), summing to 43 s.", "Its runs, timed or not, include those on the perfect crystal, and any on an element, but not those behind its hull of competing phases."]}}